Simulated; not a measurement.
{"subject": "A step of wet etching: the Si–N bond of Si(NH₂)₂F–NHSiH₃, attacked in water by H₃PO₄ with H₃O⁺, with 3 further water molecules", "context": "The cluster is a free molecule that stands for one site of silicon nitride, with no lattice to hold it. The etchant is met in hot phosphoric acid. Clusters and etchants are crossed systematically, so this needn't be a workable etch, and one step's rate isn't a film's etch rate.", "cluster_smiles": "N[Si:1](N)(F)[NH:2][SiH3]", "etchant_smiles": "[OH:3]P(O)(O)=O.[OH3+]", "numbered_atoms": "1 is the centre, 2 leaves it, and 3 or an atom like it attacks. Protons on N, O, S and halogens are free to move, so the names are of the starting forms.", "total_charge": 1, "method": {"search": "A learned potential (OrbMol-v2), with a correction for the solvent that we fitted to DFT, searched at random for the complexes, intermediates and saddles, with protons passing directly or by way of the other molecules. It kept only paths on which the named etchant breaks the named bond, though a water may bind the centre too, and which leave the cluster's other bonds whole. So an attack by another of the molecules, on another bond or on a capping group may be faster. Most of that search ran on a quicker network that we taught to copy the potential, which then refined the lowest. All structures are closed shells, so no path by way of radicals, or of the solid's own electrons and holes, was searched.", "structures_and_vibrations": "B3LYP-D4 in PySCF, in a C-PCM continuum of water with SMD's radii (but at least 2 Å for metals), then converged the lowest candidates, followed each saddle downhill to both its ends by relaxations in short steps, and gave the vibrations, by differences of its forces. Its basis is def2-SVP on H to F, and def2-TZVP on heavier atoms without the main groups' f functions, with diffuse functions on N, chalcogens and halogens. Every structure, vibration and energy here is from DFT or beyond. ", "energies": "Final energies are single points by PySCF, in the def2-TZVPD basis with density fitting, in SMD's continuum of water at 25 °C, with SMD18's radii for Br and I and at least 2 Å for each metal. Elements past Kr have def2's scalar-relativistic core potentials, and there is no other relativity, no spin–orbit coupling and no counterpoise correction. The second continuum is C-PCM, with 1.2 times the van der Waals radii (1.32 Å for H, and at least 2.4 Å for metals) and no surface tensions. The values in a vacuum are on the same structures. There most ions with two or more negative charges don't bind their last electrons, which only the basis holds in. CCSD(T) is a composite estimate of its basis limit in a vacuum, with ωB97M-V's solvation energy added: Hartree–Fock in quadruple zeta, MP2's correlation extrapolated from triple and quadruple zeta (both by PySCF), and Psi4's DLPNO-CCSD(T) less its local MP2 in triple zeta, with its normal cut-offs, but for a tight one on pairs and looser ones on triples. The bases are jun-cc-pV(n+d)Z for H, B to F and Al to Cl, cc-pwCVnZ for the d block, and aug-cc-pwCVnZ less its highest diffuse shell for the heavier p block, with core potentials from Cu on. The d block's outer cores and the heavier p block's d shells are correlated, and other cores are frozen. On 14 small reactions of ours, the local approximation was 0.014 eV (0.6% of their mean size) from canonical CCSD(T) on average, and at most 0.04 eV (3%), and bound every complex a little too weakly.", "charges_and_bond_orders": "Charges, Wiberg's bond orders (both in intrinsic atomic orbitals) and frontier levels are ωB97M-V's in SMD. Atoms are numbered by their lines in that point's own structure, and angles are in degrees.", "free_energies": "A free energy adds to each method's energy the zero-point and thermal terms of a rigid rotor and harmonic oscillator, with Grimme's free-rotor entropy for soft modes, at 1 mol/L. Each state is the lowest arrangement that was found for it, with no symmetry number or entropy of conformers, so values are for one bond. Changes of conformer and of hydrogen bonds, the moves of protons away from an intermediate's centre or within the reactants' and products' complexes, and a metal's uptake of water are all taken to be fast.", "barriers_and_rates": "The barrier is the largest rise in free energy along the path, from the separate reactants, their complex, or any intermediate that is reached before that rise's top. B3LYP-D4, with estimated thermal terms, judges which minima off the path are so reached. But where such a minimum seemed deep enough to raise the barrier, and its way in lay within about 30 kJ/mol of that top, ωB97M-V at 25 °C settles it for all methods. Every method's barrier is along the path that is lowest by ωB97M-V, which needn't be its own lowest. Rates are Eyring's, with no tunnelling or recrossing. The continuum is that of pure water at 25 °C at every temperature, which is a rough stand-in for a hot or concentrated bath, and its own entropy is counted in the energy. Bringing molecules together costs a gas's entropy here, so a barrier from the separate reactants probably grows too fast with temperature, by roughly 15 kJ/mol in 100 K, and these rates give no reliable activation energy."}, "known_errors": "These calculations missed their check against measurements, in every method. On 31 measured rates of molecules in water, ωB97M-V's barriers are 13 kJ/mol (17%) off on average, which is over a hundredfold in rate. It orders 49 of 53 clearly different pairs of molecules' rates rightly, but its differences are about as far off as the measured ones are large. Against 19 etch rates of Si, Ge and their compounds, each taken as one site's barrier, it's 27 kJ/mol (30%) off, and orders only 16 of 21 clear pairs rightly, so it doesn't predict selectivities. Its 22 activation energies are 30 kJ/mol (51%) too low on average. No molecule tested an oxidation, fluoride's attack on Si, or any bond of Si or Ge but Si–O, and nothing tested HfO₂, ZrO₂, a low-k film or any III–V compound but AlN. For Si–N bonds, ωB97M-V's barriers are 38 kJ/mol (40%) too low on average against six etch rates of silicon nitride, and they wrongly make it faster than silica in dilute HF. In our own tests, three new searches in place of the one, with an earlier and less thorough way of following them up, moved 102 barriers by 4 kJ/mol (6%) on average, 13 of them by over 10, and by at most 26. Converging and vibrating the structures again in a triple-zeta basis on every atom moved 21 smaller cases' barriers by 1.2 kJ/mol (1.4%) on average, and by at most 4. The forces leave out the grid's response. Adding it, on a finer grid, moved 34 structures' free energies by 0.3 kJ/mol on average (0.4% of a typical barrier), and by at most 3.", "separate_reactants": {"about": "The zero of every level is the cluster alone at 1 mol/L, and the etchant together with its waters at 1 mol/L, each in the continuum. That leaves out the coming together of H₃PO₄ and H₃O⁺ from a dilute bath, whose free energy is +10 kJ/mol by ωB97M-V at 1 mol/L, from three waters round each. The etchant's waters are arranged as in a further search, for forms with fewer hydrogen bonds, whose softer vibrations lower the free energy. ", "cluster": {"centre": "Si2", "centre's_charge": 1.85, "centre's_neighbours": [{"atoms": "Si2–N5", "group": "NH(Si), which leaves", "length_ang": 1.715, "bond_order": 0.76, "charge": -1.21, "hydrogen_bonds_accepted": 0}, {"atoms": "Si2–N1", "group": "NH₂", "length_ang": 1.704, "bond_order": 0.82, "charge": -1.06, "hydrogen_bonds_accepted": 0, "angle_from_the_leaving_atom": 121}, {"atoms": "Si2–N3", "group": "NH₂", "length_ang": 1.691, "bond_order": 0.86, "charge": -1.05, "hydrogen_bonds_accepted": 0, "angle_from_the_leaving_atom": 106}, {"atoms": "Si2–F4", "group": "F", "length_ang": 1.635, "bond_order": 0.59, "charge": -0.6, "hydrogen_bonds_accepted": 0, "angle_from_the_leaving_atom": 104}], "highest_filled_eV": -9.524, "lowest_empty_eV": 0.815}, "etchant_with_its_waters": {"molecules": "H₄PO₄⁺ + 4 H₂O", "highest_filled_eV": -12.009, "imaginary_modes_counted_as_real_per_cm": ["22i"]}}, "mechanism": "associative: the centre takes a new group, and the bond breaks afterwards", "lowest_path_found": [{"point": "the reactants' complex", "molecules": "Si₂H₉N₃F⁺ + H₃PO₄ + 4 H₂O", "free_energy_at_25_C_kJ_per_mol": {"ωB97M-V": -1.7, "PBE0-D3(BJ)": -12.5, "r²SCAN-D4": -8.9, "LC-ωPBE-D3(BJ)": -2.9, "ωB97M-V in C-PCM": 0.9}, "energy_without_thermal_terms_by_ωB97M-V_kJ_per_mol": -100.4, "centre": "Si2", "centre's_charge": 1.9, "centre's_neighbours": [{"atoms": "Si2–N5", "group": "NH(Si), which leaves", "length_ang": 1.671, "bond_order": 0.89, "charge": -1.2, "hydrogen_bonds_accepted": 0}, {"atoms": "Si2–N1", "group": "NH₃", "length_ang": 1.816, "bond_order": 0.57, "charge": -0.81, "hydrogen_bonds_accepted": 0, "angle_from_the_leaving_atom": 112}, {"atoms": "Si2–N3", "group": "NH₂", "length_ang": 1.702, "bond_order": 0.84, "charge": -1.02, "hydrogen_bonds_accepted": 1, "angle_from_the_leaving_atom": 114}, {"atoms": "Si2–F4", "group": "F", "length_ang": 1.605, "bond_order": 0.65, "charge": -0.57, "hydrogen_bonds_accepted": 0, "angle_from_the_leaving_atom": 110}]}, {"point": "saddle 1", "what": "Between the two ends of its descents, Si2–O11 forms.", "unstable_mode_per_cm": "89i", "that_mode_mostly_changes": ["Si2–O11"], "free_energy_at_25_C_kJ_per_mol": {"ωB97M-V": -3.0, "PBE0-D3(BJ)": -4.4, "r²SCAN-D4": -4.8, "LC-ωPBE-D3(BJ)": 0.2, "ωB97M-V in C-PCM": 7.9}, "energy_without_thermal_terms_by_ωB97M-V_kJ_per_mol": -97.9, "note": "By ωB97M-V, with the thermal terms, it lies under a neighbouring minimum, and so is no barrier from that side.", "centre": "Si2", "centre's_charge": 1.89, "centre's_neighbours": [{"atoms": "Si2–N5", "group": "NH(Si), which leaves", "length_ang": 1.688, "bond_order": 0.83, "charge": -1.2, "hydrogen_bonds_accepted": 0}, {"atoms": "Si2–N1", "group": "NH₂", "length_ang": 1.68, "bond_order": 0.89, "charge": -1.04, "hydrogen_bonds_accepted": 0, "angle_from_the_leaving_atom": 124}, {"atoms": "Si2–N3", "group": "NH₃", "length_ang": 1.826, "bond_order": 0.56, "charge": -0.8, "hydrogen_bonds_accepted": 0, "angle_from_the_leaving_atom": 111}, {"atoms": "Si2–F4", "group": "F", "length_ang": 1.616, "bond_order": 0.62, "charge": -0.58, "hydrogen_bonds_accepted": 0, "angle_from_the_leaving_atom": 105}, {"atoms": "Si2–O11", "group": "O(P)", "length_ang": 2.899, "bond_order": 0.06, "charge": -1.03, "hydrogen_bonds_accepted": 1, "angle_from_the_leaving_atom": 73}]}, {"point": "intermediate 1", "what": "an adduct", "molecules": "Si₂H₁₂PN₃O₄F⁺ + 4 H₂O", "free_energy_at_25_C_kJ_per_mol": {"ωB97M-V": -31.2, "PBE0-D3(BJ)": -39.6, "r²SCAN-D4": -38.1, "LC-ωPBE-D3(BJ)": -36.2, "ωB97M-V in C-PCM": -27.3}, "energy_without_thermal_terms_by_ωB97M-V_kJ_per_mol": -131.0, "centre": "Si2", "centre's_charge": 1.83, "centre's_neighbours": [{"atoms": "Si2–N5", "group": "NH(Si), which leaves", "length_ang": 1.714, "bond_order": 0.8, "charge": -1.18, "hydrogen_bonds_accepted": 0}, {"atoms": "Si2–N1", "group": "NH₂", "length_ang": 1.732, "bond_order": 0.79, "charge": -1.0, "hydrogen_bonds_accepted": 1, "angle_from_the_leaving_atom": 129}, {"atoms": "Si2–N3", "group": "NH₃", "length_ang": 1.872, "bond_order": 0.52, "charge": -0.78, "hydrogen_bonds_accepted": 0, "angle_from_the_leaving_atom": 114}, {"atoms": "Si2–F4", "group": "F", "length_ang": 1.7, "bond_order": 0.5, "charge": -0.65, "hydrogen_bonds_accepted": 0, "angle_from_the_leaving_atom": 94}, {"atoms": "Si2–O11", "group": "O(P)", "length_ang": 1.853, "bond_order": 0.42, "charge": -0.97, "hydrogen_bonds_accepted": 0, "angle_from_the_leaving_atom": 89}]}, {"point": "saddle 2", "what": "Between the two ends of its descents, H29 moves from O10 to O12, H30 moves from O13 to O15 and H33 moves from O12 to N1.", "unstable_mode_per_cm": "570i", "that_mode_mostly_changes": ["O10–H29", "O12–H29"], "free_energy_at_25_C_kJ_per_mol": {"ωB97M-V": -23.6, "PBE0-D3(BJ)": -37.6, "r²SCAN-D4": -43.1, "LC-ωPBE-D3(BJ)": -32.3, "ωB97M-V in C-PCM": -8.8}, "energy_without_thermal_terms_by_ωB97M-V_kJ_per_mol": -121.1, "centre": "Si2", "centre's_charge": 1.81, "centre's_neighbours": [{"atoms": "Si2–N5", "group": "NH(Si), which leaves", "length_ang": 1.735, "bond_order": 0.77, "charge": -1.16, "hydrogen_bonds_accepted": 1}, {"atoms": "Si2–N1", "group": "NH₂", "length_ang": 1.749, "bond_order": 0.74, "charge": -0.98, "hydrogen_bonds_accepted": 1, "angle_from_the_leaving_atom": 128}, {"atoms": "Si2–N3", "group": "NH₃", "length_ang": 1.977, "bond_order": 0.44, "charge": -0.77, "hydrogen_bonds_accepted": 0, "angle_from_the_leaving_atom": 90}, {"atoms": "Si2–F4", "group": "F", "length_ang": 1.699, "bond_order": 0.5, "charge": -0.62, "hydrogen_bonds_accepted": 0, "angle_from_the_leaving_atom": 92}, {"atoms": "Si2–O11", "group": "O(P)", "length_ang": 1.694, "bond_order": 0.61, "charge": -0.97, "hydrogen_bonds_accepted": 0, "angle_from_the_leaving_atom": 118}], "other_changing_bonds": [{"atoms": "N1–H33", "length_ang": 1.654, "bond_order": 0.18}, {"atoms": "O10–H29", "length_ang": 1.235, "bond_order": 0.39}, {"atoms": "O12–H29", "length_ang": 1.18, "bond_order": 0.44}, {"atoms": "O12–H33", "length_ang": 1.034, "bond_order": 0.66}, {"atoms": "O13–H30", "length_ang": 1.378, "bond_order": 0.28}, {"atoms": "O15–H30", "length_ang": 1.089, "bond_order": 0.55}], "other_imaginary_modes_counted_as_real_per_cm": ["19i"]}, {"point": "intermediate 2", "what": "an adduct", "molecules": "Si₂H₁₂PN₃O₄F⁺ + 4 H₂O", "free_energy_at_25_C_kJ_per_mol": {"ωB97M-V": -70.8, "PBE0-D3(BJ)": -75.7, "r²SCAN-D4": -74.7, "LC-ωPBE-D3(BJ)": -75.8, "ωB97M-V in C-PCM": -65.4}, "energy_without_thermal_terms_by_ωB97M-V_kJ_per_mol": -178.3, "centre": "Si2", "centre's_charge": 1.85, "centre's_neighbours": [{"atoms": "Si2–N5", "group": "NH(Si), which leaves", "length_ang": 1.706, "bond_order": 0.83, "charge": -1.19, "hydrogen_bonds_accepted": 0}, {"atoms": "Si2–N1", "group": "NH₃", "length_ang": 1.918, "bond_order": 0.49, "charge": -0.77, "hydrogen_bonds_accepted": 0, "angle_from_the_leaving_atom": 93}, {"atoms": "Si2–N3", "group": "NH₃", "length_ang": 1.93, "bond_order": 0.48, "charge": -0.77, "hydrogen_bonds_accepted": 0, "angle_from_the_leaving_atom": 94}, {"atoms": "Si2–F4", "group": "F", "length_ang": 1.637, "bond_order": 0.59, "charge": -0.59, "hydrogen_bonds_accepted": 0, "angle_from_the_leaving_atom": 125}, {"atoms": "Si2–O11", "group": "O(P)", "length_ang": 1.678, "bond_order": 0.62, "charge": -0.98, "hydrogen_bonds_accepted": 0, "angle_from_the_leaving_atom": 122}]}, {"point": "saddle 3", "what": "Between the two ends of its descents, Si2–O14 forms.", "unstable_mode_per_cm": "77i", "that_mode_mostly_changes": ["Si2–O14"], "free_energy_at_25_C_kJ_per_mol": {"ωB97M-V": -27.9, "PBE0-D3(BJ)": -26.6, "r²SCAN-D4": -25.8, "LC-ωPBE-D3(BJ)": -30.6, "ωB97M-V in C-PCM": -15.3}, "energy_without_thermal_terms_by_ωB97M-V_kJ_per_mol": -137.7, "centre": "Si2", "centre's_charge": 1.84, "centre's_neighbours": [{"atoms": "Si2–N5", "group": "NH(Si), which leaves", "length_ang": 1.712, "bond_order": 0.84, "charge": -1.16, "hydrogen_bonds_accepted": 0}, {"atoms": "Si2–N1", "group": "NH₃", "length_ang": 1.857, "bond_order": 0.54, "charge": -0.78, "hydrogen_bonds_accepted": 0, "angle_from_the_leaving_atom": 111}, {"atoms": "Si2–N3", "group": "NH₃", "length_ang": 1.879, "bond_order": 0.55, "charge": -0.76, "hydrogen_bonds_accepted": 0, "angle_from_the_leaving_atom": 148}, {"atoms": "Si2–F4", "group": "F", "length_ang": 1.687, "bond_order": 0.52, "charge": -0.63, "hydrogen_bonds_accepted": 0, "angle_from_the_leaving_atom": 92}, {"atoms": "Si2–O11", "group": "O(P)", "length_ang": 1.748, "bond_order": 0.52, "charge": -0.98, "hydrogen_bonds_accepted": 0, "angle_from_the_leaving_atom": 91}, {"atoms": "Si2–O14", "group": "OH₂", "length_ang": 2.923, "bond_order": 0.06, "charge": -0.81, "hydrogen_bonds_accepted": 0, "angle_from_the_leaving_atom": 80}]}, {"point": "intermediate 3", "what": "an adduct", "molecules": "Si₂H₁₄PN₃O₅F⁺ + 3 H₂O", "free_energy_at_25_C_kJ_per_mol": {"ωB97M-V": -74.0, "PBE0-D3(BJ)": -70.4, "r²SCAN-D4": -75.8, "LC-ωPBE-D3(BJ)": -77.6, "ωB97M-V in C-PCM": -67.8}, "energy_without_thermal_terms_by_ωB97M-V_kJ_per_mol": -184.1, "centre": "Si2", "centre's_charge": 1.81, "centre's_neighbours": [{"atoms": "Si2–N5", "group": "NH(Si), which leaves", "length_ang": 1.761, "bond_order": 0.69, "charge": -1.2, "hydrogen_bonds_accepted": 0}, {"atoms": "Si2–N1", "group": "NH₃", "length_ang": 1.939, "bond_order": 0.47, "charge": -0.75, "hydrogen_bonds_accepted": 0, "angle_from_the_leaving_atom": 96}, {"atoms": "Si2–N3", "group": "NH₃", "length_ang": 1.944, "bond_order": 0.46, "charge": -0.75, "hydrogen_bonds_accepted": 0, "angle_from_the_leaving_atom": 94}, {"atoms": "Si2–F4", "group": "F", "length_ang": 1.69, "bond_order": 0.51, "charge": -0.63, "hydrogen_bonds_accepted": 0, "angle_from_the_leaving_atom": 93}, {"atoms": "Si2–O11", "group": "O(P)", "length_ang": 1.742, "bond_order": 0.53, "charge": -0.98, "hydrogen_bonds_accepted": 0, "angle_from_the_leaving_atom": 95}, {"atoms": "Si2–O14", "group": "OH₂", "length_ang": 1.898, "bond_order": 0.41, "charge": -0.71, "hydrogen_bonds_accepted": 0, "angle_from_the_leaving_atom": 178}]}, {"point": "saddle 4", "what": "Between the two ends of its descents, H28 moves from O10 to N5.", "unstable_mode_per_cm": "359i", "that_mode_mostly_changes": ["N5–H28", "O10–H28"], "free_energy_at_25_C_kJ_per_mol": {"ωB97M-V": -69.5, "PBE0-D3(BJ)": -73.5, "r²SCAN-D4": -78.9, "LC-ωPBE-D3(BJ)": -79.4, "ωB97M-V in C-PCM": -62.7}, "energy_without_thermal_terms_by_ωB97M-V_kJ_per_mol": -176.0, "centre": "Si2", "centre's_charge": 1.8, "centre's_neighbours": [{"atoms": "Si2–N5", "group": "NH(Si), which leaves", "length_ang": 1.845, "bond_order": 0.61, "charge": -1.1, "hydrogen_bonds_accepted": 1}, {"atoms": "Si2–N1", "group": "NH₃", "length_ang": 1.938, "bond_order": 0.48, "charge": -0.75, "hydrogen_bonds_accepted": 0, "angle_from_the_leaving_atom": 92}, {"atoms": "Si2–N3", "group": "NH₃", "length_ang": 1.928, "bond_order": 0.49, "charge": -0.76, "hydrogen_bonds_accepted": 0, "angle_from_the_leaving_atom": 93}, {"atoms": "Si2–F4", "group": "F", "length_ang": 1.685, "bond_order": 0.52, "charge": -0.62, "hydrogen_bonds_accepted": 0, "angle_from_the_leaving_atom": 94}, {"atoms": "Si2–O11", "group": "O(P)", "length_ang": 1.751, "bond_order": 0.54, "charge": -0.99, "hydrogen_bonds_accepted": 0, "angle_from_the_leaving_atom": 94}, {"atoms": "Si2–O14", "group": "OH₂", "length_ang": 1.84, "bond_order": 0.46, "charge": -0.71, "hydrogen_bonds_accepted": 0, "angle_from_the_leaving_atom": 178}], "other_changing_bonds": [{"atoms": "N5–H28", "length_ang": 1.45, "bond_order": 0.29}, {"atoms": "O10–H28", "length_ang": 1.108, "bond_order": 0.54}]}, {"point": "intermediate 4", "what": "an adduct", "molecules": "Si₂H₁₄PN₃O₅F⁺ + 3 H₂O", "free_energy_at_25_C_kJ_per_mol": {"ωB97M-V": -103.7, "PBE0-D3(BJ)": -105.0, "r²SCAN-D4": -108.6, "LC-ωPBE-D3(BJ)": -114.5, "ωB97M-V in C-PCM": -89.8}, "energy_without_thermal_terms_by_ωB97M-V_kJ_per_mol": -214.7, "centre": "Si2", "centre's_charge": 1.81, "centre's_neighbours": [{"atoms": "Si2–N5", "group": "NH₂(Si), which leaves", "length_ang": 1.933, "bond_order": 0.49, "charge": -0.93, "hydrogen_bonds_accepted": 0}, {"atoms": "Si2–N1", "group": "NH₃", "length_ang": 1.922, "bond_order": 0.5, "charge": -0.77, "hydrogen_bonds_accepted": 0, "angle_from_the_leaving_atom": 178}, {"atoms": "Si2–N3", "group": "NH₃", "length_ang": 1.928, "bond_order": 0.49, "charge": -0.76, "hydrogen_bonds_accepted": 0, "angle_from_the_leaving_atom": 92}, {"atoms": "Si2–F4", "group": "F", "length_ang": 1.683, "bond_order": 0.51, "charge": -0.62, "hydrogen_bonds_accepted": 0, "angle_from_the_leaving_atom": 89}, {"atoms": "Si2–O11", "group": "O(P)", "length_ang": 1.714, "bond_order": 0.59, "charge": -1.0, "hydrogen_bonds_accepted": 0, "angle_from_the_leaving_atom": 90}, {"atoms": "Si2–O15", "group": "OH₂", "length_ang": 1.797, "bond_order": 0.49, "charge": -0.73, "hydrogen_bonds_accepted": 0, "angle_from_the_leaving_atom": 89}]}, {"point": "saddle 5", "what": "Between the two ends of its descents, H35 moves from O15 to O9.", "unstable_mode_per_cm": "709i", "that_mode_mostly_changes": ["O9–H35", "O15–H35"], "free_energy_at_25_C_kJ_per_mol": {"ωB97M-V": -110.3, "PBE0-D3(BJ)": -112.9, "r²SCAN-D4": -117.7, "LC-ωPBE-D3(BJ)": -121.9, "ωB97M-V in C-PCM": -101.1}, "energy_without_thermal_terms_by_ωB97M-V_kJ_per_mol": -213.8, "note": "By ωB97M-V, with the thermal terms, it lies under a neighbouring minimum, and so is no barrier from that side.", "centre": "Si2", "centre's_charge": 1.81, "centre's_neighbours": [{"atoms": "Si2–N5", "group": "NH₂(Si), which leaves", "length_ang": 1.936, "bond_order": 0.48, "charge": -0.92, "hydrogen_bonds_accepted": 0}, {"atoms": "Si2–N1", "group": "NH₃", "length_ang": 1.927, "bond_order": 0.49, "charge": -0.77, "hydrogen_bonds_accepted": 0, "angle_from_the_leaving_atom": 177}, {"atoms": "Si2–N3", "group": "NH₃", "length_ang": 1.938, "bond_order": 0.48, "charge": -0.76, "hydrogen_bonds_accepted": 0, "angle_from_the_leaving_atom": 91}, {"atoms": "Si2–F4", "group": "F", "length_ang": 1.686, "bond_order": 0.51, "charge": -0.62, "hydrogen_bonds_accepted": 0, "angle_from_the_leaving_atom": 89}, {"atoms": "Si2–O11", "group": "O(P)", "length_ang": 1.733, "bond_order": 0.56, "charge": -1.0, "hydrogen_bonds_accepted": 0, "angle_from_the_leaving_atom": 90}, {"atoms": "Si2–O15", "group": "OH₂", "length_ang": 1.762, "bond_order": 0.54, "charge": -0.78, "hydrogen_bonds_accepted": 0, "angle_from_the_leaving_atom": 89}], "other_changing_bonds": [{"atoms": "O9–H35", "length_ang": 1.24, "bond_order": 0.39}, {"atoms": "O15–H35", "length_ang": 1.176, "bond_order": 0.44}]}, {"point": "intermediate 5", "what": "an adduct", "molecules": "Si₂H₁₄PN₃O₅F⁺ + 3 H₂O", "free_energy_at_25_C_kJ_per_mol": {"ωB97M-V": -120.8, "PBE0-D3(BJ)": -119.7, "r²SCAN-D4": -121.9, "LC-ωPBE-D3(BJ)": -127.4, "ωB97M-V in C-PCM": -118.5}, "energy_without_thermal_terms_by_ωB97M-V_kJ_per_mol": -242.9, "centre": "Si2", "centre's_charge": 1.82, "centre's_neighbours": [{"atoms": "Si2–N5", "group": "NH₂(Si), which leaves", "length_ang": 1.941, "bond_order": 0.47, "charge": -0.93, "hydrogen_bonds_accepted": 0}, {"atoms": "Si2–N1", "group": "NH₃", "length_ang": 1.953, "bond_order": 0.48, "charge": -0.76, "hydrogen_bonds_accepted": 0, "angle_from_the_leaving_atom": 88}, {"atoms": "Si2–N3", "group": "NH₃", "length_ang": 1.934, "bond_order": 0.48, "charge": -0.75, "hydrogen_bonds_accepted": 0, "angle_from_the_leaving_atom": 177}, {"atoms": "Si2–F4", "group": "F", "length_ang": 1.69, "bond_order": 0.51, "charge": -0.64, "hydrogen_bonds_accepted": 0, "angle_from_the_leaving_atom": 90}, {"atoms": "Si2–O11", "group": "O(P)", "length_ang": 1.726, "bond_order": 0.53, "charge": -0.99, "hydrogen_bonds_accepted": 0, "angle_from_the_leaving_atom": 89}, {"atoms": "Si2–O14", "group": "OH", "length_ang": 1.725, "bond_order": 0.59, "charge": -0.87, "hydrogen_bonds_accepted": 1, "angle_from_the_leaving_atom": 92}]}, {"point": "saddle 6", "what": "Between the two ends of its descents, Si2–N5 breaks.", "unstable_mode_per_cm": "70i", "that_mode_mostly_changes": ["Si2–N5"], "free_energy_at_25_C_kJ_per_mol": {"ωB97M-V": -75.1, "PBE0-D3(BJ)": -74.4, "r²SCAN-D4": -80.1, "LC-ωPBE-D3(BJ)": -76.9, "ωB97M-V in C-PCM": -70.0}, "energy_without_thermal_terms_by_ωB97M-V_kJ_per_mol": -185.7, "centre": "Si2", "centre's_charge": 1.9, "centre's_neighbours": [{"atoms": "Si2–N5", "group": "NH₂(Si), which leaves", "length_ang": 3.191, "bond_order": 0.04, "charge": -1.02, "hydrogen_bonds_accepted": 0}, {"atoms": "Si2–N1", "group": "NH₃", "length_ang": 1.918, "bond_order": 0.5, "charge": -0.76, "hydrogen_bonds_accepted": 0, "angle_from_the_leaving_atom": 91}, {"atoms": "Si2–N3", "group": "NH₃", "length_ang": 1.885, "bond_order": 0.52, "charge": -0.76, "hydrogen_bonds_accepted": 0, "angle_from_the_leaving_atom": 75}, {"atoms": "Si2–F4", "group": "F", "length_ang": 1.639, "bond_order": 0.59, "charge": -0.59, "hydrogen_bonds_accepted": 0, "angle_from_the_leaving_atom": 66}, {"atoms": "Si2–O11", "group": "O(P)", "length_ang": 1.703, "bond_order": 0.59, "charge": -0.97, "hydrogen_bonds_accepted": 0, "angle_from_the_leaving_atom": 73}, {"atoms": "Si2–O14", "group": "OH", "length_ang": 1.637, "bond_order": 0.76, "charge": -0.9, "hydrogen_bonds_accepted": 1, "angle_from_the_leaving_atom": 171}]}, {"point": "the products' complex", "molecules": "SiH₈PN₂O₅F + SiH₆N⁺ + 3 H₂O", "free_energy_at_25_C_kJ_per_mol": {"ωB97M-V": -115.9, "PBE0-D3(BJ)": -118.9, "r²SCAN-D4": -121.2, "LC-ωPBE-D3(BJ)": -121.0, "ωB97M-V in C-PCM": -101.2}, "energy_without_thermal_terms_by_ωB97M-V_kJ_per_mol": -223.4, "centre": "Si2", "centre's_charge": 1.92, "centre's_neighbours": [{"atoms": "Si2–N5", "group": "NH₃(Si), which leaves", "length_ang": 4.793, "bond_order": 0, "charge": -0.8, "hydrogen_bonds_accepted": 0}, {"atoms": "Si2–N1", "group": "NH₃", "length_ang": 1.901, "bond_order": 0.5, "charge": -0.77, "hydrogen_bonds_accepted": 0}, {"atoms": "Si2–N3", "group": "NH₃", "length_ang": 1.93, "bond_order": 0.48, "charge": -0.76, "hydrogen_bonds_accepted": 0}, {"atoms": "Si2–F4", "group": "F", "length_ang": 1.631, "bond_order": 0.6, "charge": -0.59, "hydrogen_bonds_accepted": 0}, {"atoms": "Si2–O11", "group": "O(P)", "length_ang": 1.644, "bond_order": 0.68, "charge": -0.99, "hydrogen_bonds_accepted": 0}, {"atoms": "Si2–O14", "group": "OH", "length_ang": 1.653, "bond_order": 0.73, "charge": -0.88, "hydrogen_bonds_accepted": 1}]}], "another_path": {"mechanism": "associative: the centre takes a new group, and the bond breaks afterwards", "points": ["the reactants' complex", "saddle 1", "intermediate 1", "saddle 2", "intermediate 2", {"point": "saddle 7", "what": "Between the two ends of its descents, H28 moves from O13 to N5.", "unstable_mode_per_cm": "778i", "that_mode_mostly_changes": ["O13–H28", "N5–H28"], "free_energy_at_25_C_kJ_per_mol": {"ωB97M-V": -17.2, "PBE0-D3(BJ)": -32.0, "r²SCAN-D4": -31.6, "LC-ωPBE-D3(BJ)": -27.7, "ωB97M-V in C-PCM": -0.2}, "energy_without_thermal_terms_by_ωB97M-V_kJ_per_mol": -126.4, "centre": "Si2", "centre's_charge": 1.88, "centre's_neighbours": [{"atoms": "Si2–N5", "group": "NH₂(Si), which leaves", "length_ang": 1.796, "bond_order": 0.64, "charge": -1.04, "hydrogen_bonds_accepted": 0}, {"atoms": "Si2–N1", "group": "NH₃", "length_ang": 1.918, "bond_order": 0.5, "charge": -0.76, "hydrogen_bonds_accepted": 0, "angle_from_the_leaving_atom": 92}, {"atoms": "Si2–N3", "group": "NH₃", "length_ang": 1.91, "bond_order": 0.51, "charge": -0.77, "hydrogen_bonds_accepted": 0, "angle_from_the_leaving_atom": 93}, {"atoms": "Si2–F4", "group": "F", "length_ang": 1.628, "bond_order": 0.61, "charge": -0.58, "hydrogen_bonds_accepted": 0, "angle_from_the_leaving_atom": 117}, {"atoms": "Si2–O11", "group": "O(P)", "length_ang": 1.631, "bond_order": 0.72, "charge": -0.98, "hydrogen_bonds_accepted": 0, "angle_from_the_leaving_atom": 119}], "other_changing_bonds": [{"atoms": "N5–H28", "length_ang": 1.231, "bond_order": 0.49}, {"atoms": "O13–H28", "length_ang": 1.298, "bond_order": 0.35}]}, {"point": "intermediate 6", "what": "an adduct", "molecules": "Si₂H₁₂PN₃O₄F⁺ + 4 H₂O", "free_energy_at_25_C_kJ_per_mol": {"ωB97M-V": -33.5, "PBE0-D3(BJ)": -43.0, "r²SCAN-D4": -42.4, "LC-ωPBE-D3(BJ)": -41.9, "ωB97M-V in C-PCM": -21.0}, "energy_without_thermal_terms_by_ωB97M-V_kJ_per_mol": -152.0, "centre": "Si2", "centre's_charge": 1.89, "centre's_neighbours": [{"atoms": "Si2–N5", "group": "NH₂(Si), which leaves", "length_ang": 1.906, "bond_order": 0.51, "charge": -0.94, "hydrogen_bonds_accepted": 0}, {"atoms": "Si2–N1", "group": "NH₃", "length_ang": 1.843, "bond_order": 0.58, "charge": -0.8, "hydrogen_bonds_accepted": 0, "angle_from_the_leaving_atom": 91}, {"atoms": "Si2–N3", "group": "NH₃", "length_ang": 1.898, "bond_order": 0.52, "charge": -0.78, "hydrogen_bonds_accepted": 0, "angle_from_the_leaving_atom": 177}, {"atoms": "Si2–F4", "group": "F", "length_ang": 1.62, "bond_order": 0.63, "charge": -0.57, "hydrogen_bonds_accepted": 0, "angle_from_the_leaving_atom": 89}, {"atoms": "Si2–O11", "group": "O(P)", "length_ang": 1.629, "bond_order": 0.73, "charge": -0.98, "hydrogen_bonds_accepted": 0, "angle_from_the_leaving_atom": 89}]}, {"point": "saddle 8", "what": "Between the two ends of its descents, Si2–O15 forms and H25 moves from O15 to O7.", "unstable_mode_per_cm": "85i", "that_mode_mostly_changes": ["Si2–O15"], "free_energy_at_25_C_kJ_per_mol": {"ωB97M-V": -21.3, "PBE0-D3(BJ)": -25.8, "r²SCAN-D4": -26.6, "LC-ωPBE-D3(BJ)": -28.0, "ωB97M-V in C-PCM": -9.1}, "energy_without_thermal_terms_by_ωB97M-V_kJ_per_mol": -140.8, "centre": "Si2", "centre's_charge": 1.88, "centre's_neighbours": [{"atoms": "Si2–N5", "group": "NH₂(Si), which leaves", "length_ang": 1.902, "bond_order": 0.52, "charge": -0.93, "hydrogen_bonds_accepted": 0}, {"atoms": "Si2–N1", "group": "NH₃", "length_ang": 1.832, "bond_order": 0.58, "charge": -0.8, "hydrogen_bonds_accepted": 0, "angle_from_the_leaving_atom": 96}, {"atoms": "Si2–N3", "group": "NH₃", "length_ang": 1.904, "bond_order": 0.53, "charge": -0.77, "hydrogen_bonds_accepted": 0, "angle_from_the_leaving_atom": 171}, {"atoms": "Si2–F4", "group": "F", "length_ang": 1.631, "bond_order": 0.61, "charge": -0.58, "hydrogen_bonds_accepted": 0, "angle_from_the_leaving_atom": 88}, {"atoms": "Si2–O11", "group": "O(P)", "length_ang": 1.64, "bond_order": 0.71, "charge": -0.98, "hydrogen_bonds_accepted": 0, "angle_from_the_leaving_atom": 89}, {"atoms": "Si2–O15", "group": "OH₂", "length_ang": 2.993, "bond_order": 0.05, "charge": -0.81, "hydrogen_bonds_accepted": 1, "angle_from_the_leaving_atom": 67}]}, "intermediate 5", "saddle 6", "the products' complex"]}, "other_minima": [{"point": "intermediate 7", "what": "an adduct", "molecules": "Si₂H₁₂PN₃O₄F⁺ + 4 H₂O", "free_energy_at_25_C_kJ_per_mol": {"ωB97M-V": -54.6, "PBE0-D3(BJ)": -58.7, "r²SCAN-D4": -58.0, "LC-ωPBE-D3(BJ)": -60.0, "ωB97M-V in C-PCM": -47.5}, "energy_without_thermal_terms_by_ωB97M-V_kJ_per_mol": -164.4, "centre": "Si2", "centre's_charge": 1.85, "centre's_neighbours": [{"atoms": "Si2–N5", "group": "NH₂(Si), which leaves", "length_ang": 1.933, "bond_order": 0.48, "charge": -0.94, "hydrogen_bonds_accepted": 0}, {"atoms": "Si2–N1", "group": "NH₂", "length_ang": 1.707, "bond_order": 0.84, "charge": -1.02, "hydrogen_bonds_accepted": 1, "angle_from_the_leaving_atom": 94}, {"atoms": "Si2–N3", "group": "NH₃", "length_ang": 1.934, "bond_order": 0.48, "charge": -0.76, "hydrogen_bonds_accepted": 0, "angle_from_the_leaving_atom": 174}, {"atoms": "Si2–F4", "group": "F", "length_ang": 1.633, "bond_order": 0.6, "charge": -0.59, "hydrogen_bonds_accepted": 0, "angle_from_the_leaving_atom": 88}, {"atoms": "Si2–O11", "group": "O(P)", "length_ang": 1.668, "bond_order": 0.62, "charge": -0.98, "hydrogen_bonds_accepted": 0, "angle_from_the_leaving_atom": 88}]}], "ways_into_side_wells": [{"from": "intermediate 6", "to": "intermediate 7", "point": "saddle 9", "what": "Between the two ends of its descents, H16 moves from N1 to O14 and H32 moves from O14 to O9.", "unstable_mode_per_cm": "769i", "that_mode_mostly_changes": ["N1–H16", "O14–H16"], "free_energy_at_25_C_kJ_per_mol": {"ωB97M-V": -26.6, "PBE0-D3(BJ)": -40.8, "r²SCAN-D4": -42.7, "LC-ωPBE-D3(BJ)": -37.5, "ωB97M-V in C-PCM": -11.5}, "energy_without_thermal_terms_by_ωB97M-V_kJ_per_mol": -131.6, "centre": "Si2", "centre's_charge": 1.87, "centre's_neighbours": [{"atoms": "Si2–N5", "group": "NH₂(Si), which leaves", "length_ang": 1.925, "bond_order": 0.49, "charge": -0.94, "hydrogen_bonds_accepted": 0}, {"atoms": "Si2–N1", "group": "NH₂", "length_ang": 1.77, "bond_order": 0.69, "charge": -0.93, "hydrogen_bonds_accepted": 1, "angle_from_the_leaving_atom": 92}, {"atoms": "Si2–N3", "group": "NH₃", "length_ang": 1.912, "bond_order": 0.5, "charge": -0.77, "hydrogen_bonds_accepted": 0, "angle_from_the_leaving_atom": 176}, {"atoms": "Si2–F4", "group": "F", "length_ang": 1.627, "bond_order": 0.62, "charge": -0.58, "hydrogen_bonds_accepted": 0, "angle_from_the_leaving_atom": 88}, {"atoms": "Si2–O11", "group": "O(P)", "length_ang": 1.647, "bond_order": 0.69, "charge": -0.98, "hydrogen_bonds_accepted": 0, "angle_from_the_leaving_atom": 88}], "other_changing_bonds": [{"atoms": "N1–H16", "length_ang": 1.368, "bond_order": 0.36}, {"atoms": "O9–H32", "length_ang": 1.446, "bond_order": 0.23}, {"atoms": "O14–H16", "length_ang": 1.162, "bond_order": 0.48}, {"atoms": "O14–H32", "length_ang": 1.053, "bond_order": 0.6}]}], "net_reaction": {"about": "That bond's reaction with the neutral reagent, between separate molecules in the continuum with no explicit water, each at 1 mol/L but for water, which is pure. The form of N[Si](N)(F)OP(=O)(O)O that is used has NH₃(Si) and O(P) in place of the named form's NH₂(Si) and OH(P), since none was found that is clearly lower by ωB97M-V. Against eight measured equilibria, ωB97M-V's net reactions are 28 kJ/mol (109%) too favourable for the four in which HF replaces a borate's OH, and 6 (47%) off on average for the rest.", "smiles": "N[Si](N)(F)N[SiH3] + O=P(O)(O)O >> N[SiH3] + N[Si](N)(F)OP(=O)(O)O", "free_energy_at_25_C_kJ_per_mol": {"ωB97M-V": -40.1, "PBE0-D3(BJ)": -42.3, "r²SCAN-D4": -47.0, "LC-ωPBE-D3(BJ)": -41.7, "CCSD(T)": -40.8, "ωB97M-V in C-PCM": -34.5}, "energy_without_thermal_terms_by_ωB97M-V_kJ_per_mol": -51.4}, "other_saddles_or_held_points": {"about": "These are the structures' own B3LYP-D4 energies, with no thermal terms, above the reactants' complex. None is on the paths above.", "list": [{"between": ["intermediate 6", "intermediate 4"], "is_a_saddle": true, "energy_kJ_per_mol": -32.4, "changing_bonds_ang": ["Si–O 2.94"]}, {"between": ["intermediate 5", "an adduct"], "is_a_saddle": true, "energy_kJ_per_mol": -27.6, "changing_bonds_ang": ["N–H 1.26", "O–H 1.04", "O–H 1.26", "O–H 1.49"]}, {"between": ["intermediate 7", "an adduct"], "is_a_saddle": true, "energy_kJ_per_mol": -24.8, "changing_bonds_ang": ["Si–O 2.73"]}, {"between": ["the reactants' complex", "intermediate 2"], "is_a_saddle": true, "energy_kJ_per_mol": 21.3, "changing_bonds_ang": ["Si–O 2.48", "O–H 1.03"]}]}, "starts_in_the_search": 8862, "series": ["Si–NHSiH₃, with NH₂ or F on the centre, in which what changes is the number of F groups on the centre", "Si(NH₂)₂F–NHSiH₃ with each etchant"], "structures_ang": {"the separate cluster": ["N 1.978 -0.869 -0.623", "Si 0.960 0.347 0.002", "N 0.680 -0.005 1.632", "F 1.819 1.703 -0.305", "N -0.572 0.676 -0.695", "Si -2.114 -0.007 -0.296", "H 1.685 -1.843 -0.571", "H 2.507 -0.700 -1.476", "H 1.382 -0.459 2.212", "H -0.009 0.494 2.191", "H -0.570 1.290 -1.511", "H -3.070 0.368 -1.366", "H -2.635 0.493 1.004", "H -2.042 -1.488 -0.196"], "the reactants' complex": ["N 2.308 -1.350 -0.225", "Si 1.359 -1.357 -1.774", "N 0.461 -2.802 -1.710", "F 2.550 -1.326 -2.850", "N 0.412 0.010 -1.939", "Si 0.748 1.601 -2.572", "O -1.422 -2.797 0.362", "P -1.546 -1.307 0.839", "O -1.927 -0.344 -0.236", "O -0.119 -0.986 1.432", "O -2.580 -1.410 2.001", "O -1.985 2.193 0.753", "O 0.461 1.531 1.700", "O 2.955 1.226 0.521", "O -3.441 0.903 2.724", "H 3.101 -2.006 -0.206", "H 2.680 -0.381 -0.011", "H 0.977 -3.660 -1.500", "H -0.757 -2.891 -0.387", "H -2.024 1.364 0.216", "H 2.170 1.640 -2.982", "H -0.116 1.896 -3.741", "H 0.492 2.623 -1.530", "H -3.138 1.157 3.610", "H -0.361 1.962 1.351", "H -0.166 -2.981 -2.499", "H -2.983 1.518 2.101", "H -0.504 -0.065 -1.464", "H -2.261 2.917 0.172", "H 0.532 1.807 2.627", "H 0.103 0.000 1.564", "H 2.077 1.490 0.879", "H 1.693 -1.578 0.573", "H -2.939 -0.502 2.328", "H 3.191 1.906 -0.128"], "saddle 1": ["N 2.385 0.131 1.444", "Si 1.824 -1.160 0.528", "N 0.185 -1.613 1.196", "F 2.699 -2.443 0.976", "N 1.832 -1.210 -1.159", "Si 2.259 -2.457 -2.297", "O -1.698 2.155 -1.818", "P -1.292 0.872 -1.025", "O -1.435 -0.231 -2.128", "O -2.416 0.583 0.042", "O 0.055 0.948 -0.382", "O -1.428 -2.607 -1.003", "O -1.461 4.281 -0.360", "O -1.312 0.555 2.419", "O -0.052 2.866 1.563", "H 3.387 0.223 1.608", "H 1.927 1.037 1.422", "H 0.273 -2.338 1.921", "H -0.446 -2.000 0.463", "H 1.382 -0.392 -1.575", "H 2.473 -1.810 -3.612", "H 3.493 -3.145 -1.853", "H 1.186 -3.478 -2.442", "H -1.631 3.021 -1.274", "H -1.427 -1.172 -1.765", "H -2.086 0.562 0.996", "H -1.003 -3.327 -1.499", "H -2.326 -2.920 -0.809", "H -0.311 -0.817 1.649", "H -2.316 4.597 -0.025", "H -0.984 3.927 0.429", "H -1.830 0.499 3.236", "H -0.864 1.431 2.419", "H 0.157 2.226 0.840", "H 0.800 3.208 1.874"], "intermediate 1": ["N 0.744 0.415 2.042", "Si -0.315 -0.873 1.571", "N -1.993 -0.381 0.902", "F -1.012 -0.941 3.120", "N 0.005 -2.555 1.502", "Si 0.673 -3.509 0.222", "O 1.381 -0.820 -2.435", "P 0.872 0.096 -1.297", "O 2.123 0.852 -0.802", "O -0.161 1.075 -1.922", "O 0.242 -0.734 -0.191", "O -1.777 2.234 -0.326", "O -0.025 3.025 1.504", "O 2.004 3.277 -0.247", "O -0.270 -2.336 -3.661", "H 0.941 0.464 3.041", "H 1.611 0.527 1.518", "H -2.017 0.580 0.508", "H -2.727 -0.438 1.615", "H -0.699 -2.941 -3.033", "H 2.023 -3.063 -0.201", "H 0.787 -4.895 0.746", "H -0.192 -3.551 -0.984", "H 1.263 3.339 0.414", "H 0.695 -1.423 -2.906", "H -2.270 -1.000 0.131", "H -0.816 1.571 -1.300", "H -0.229 -3.068 2.351", "H -1.237 2.705 0.364", "H -0.178 3.540 2.311", "H -2.422 2.866 -0.679", "H 1.728 3.814 -1.007", "H 0.187 2.088 1.792", "H 2.059 1.891 -0.599", "H -0.998 -1.834 -4.063"], "saddle 2": ["N 2.767 0.467 0.249", "Si 1.133 -0.129 0.435", "N 1.440 -1.405 -1.043", "F 0.796 1.022 1.639", "N 0.584 -1.425 1.450", "Si 0.259 -1.267 3.160", "O -1.463 1.466 -2.280", "P -0.787 1.876 -0.880", "O -1.845 2.154 0.146", "O 0.170 3.042 -1.098", "O 0.015 0.566 -0.631", "O 2.534 2.617 -1.340", "O -2.127 -1.777 0.350", "O -1.775 -1.403 -2.298", "O -3.100 0.293 1.272", "H 3.469 -0.152 -0.157", "H 3.162 0.899 1.085", "H 0.560 -1.839 -1.343", "H 1.817 -0.935 -1.873", "H 0.838 -2.375 1.173", "H 0.016 -2.641 3.667", "H 1.387 -0.680 3.924", "H -0.956 -0.452 3.400", "H -1.743 -0.433 -2.420", "H -2.168 2.065 -2.582", "H 2.089 -2.167 -0.817", "H 2.753 2.382 -2.258", "H -1.206 -1.755 0.700", "H 1.376 2.838 -1.266", "H -2.693 -0.631 0.864", "H -2.032 -1.671 -0.636", "H -2.498 -1.709 -2.866", "H 2.694 1.771 -0.766", "H -2.881 0.310 2.221", "H -2.584 1.079 0.819"], "intermediate 2": ["N 0.880 1.561 -2.107", "Si -0.312 1.140 -0.663", "N -1.341 0.836 0.941", "F 0.166 2.539 0.041", "N -1.655 0.990 -1.704", "Si -3.340 0.609 -1.475", "O -0.491 -2.268 0.529", "P 0.720 -1.732 -0.302", "O 2.047 -2.072 0.460", "O 0.687 -2.305 -1.668", "O 0.667 -0.164 -0.268", "O 3.027 -0.152 1.953", "O -0.479 -1.879 3.056", "O 0.758 -0.707 -3.875", "O 0.610 0.605 3.069", "H 0.630 2.432 -2.588", "H 0.908 0.806 -2.824", "H -2.044 1.559 1.127", "H -0.695 0.847 1.753", "H -1.442 1.122 -2.694", "H -3.502 -0.680 -0.755", "H -3.952 0.520 -2.819", "H -4.031 1.652 -0.675", "H -0.491 -2.106 1.546", "H 2.431 -1.350 1.052", "H 0.765 -1.347 -3.121", "H 1.520 0.434 2.735", "H 3.715 -0.437 2.577", "H 3.450 0.525 1.398", "H -0.120 -0.963 3.181", "H -1.379 -1.859 3.418", "H 1.559 -0.904 -4.383", "H -1.816 -0.073 0.983", "H 1.840 1.684 -1.771", "H 0.709 1.138 3.872"], "saddle 3": ["N 2.359 0.350 0.027", "Si 1.013 -0.756 -0.615", "N 0.381 0.273 -2.054", "F 2.076 -1.455 -1.724", "N 0.913 -2.203 0.296", "Si -0.054 -2.605 1.675", "O -2.644 0.076 1.141", "P -1.399 0.841 0.891", "O -0.840 1.546 2.215", "O -1.658 2.046 -0.065", "O -0.235 -0.013 0.358", "O 1.614 2.770 1.380", "O 0.492 3.074 -1.064", "O -1.073 -2.172 -2.095", "O -3.462 -1.626 -0.841", "H 2.961 0.703 -0.728", "H 2.980 -0.189 0.644", "H -0.609 0.077 -2.237", "H 0.462 1.289 -1.866", "H 0.831 2.548 1.920", "H -1.493 -2.768 1.354", "H 0.456 -3.904 2.184", "H 0.058 -1.593 2.756", "H -1.934 -2.021 -1.632", "H -3.208 -1.036 -0.090", "H 0.885 0.077 -2.924", "H -0.669 0.933 2.952", "H 1.505 -2.958 -0.047", "H -0.851 2.529 -0.455", "H 0.450 3.950 -1.477", "H 1.032 3.168 -0.242", "H -0.749 -3.010 -1.735", "H 2.051 1.181 0.573", "H -3.848 -2.411 -0.425", "H 2.206 3.287 1.947"], "intermediate 3": ["N -0.695 -1.938 -0.846", "Si -1.087 -0.041 -0.746", "N -1.526 1.806 -0.328", "F -2.734 -0.386 -0.902", "N -0.886 0.267 -2.469", "Si -2.080 0.223 -3.699", "O 1.877 2.215 -0.935", "P 1.733 1.090 0.179", "O 2.969 0.300 0.422", "O 1.249 1.898 1.440", "O 0.589 0.227 -0.353", "O 1.580 0.643 3.732", "O 0.378 -1.547 2.478", "O -1.350 -0.339 1.109", "O 2.069 -2.326 0.479", "H -1.370 -2.519 -0.341", "H 0.238 -2.162 -0.468", "H -1.412 2.050 0.660", "H -0.947 2.455 -0.869", "H 0.053 0.515 -2.772", "H -3.198 1.183 -3.474", "H -1.429 0.579 -4.988", "H -2.710 -1.117 -3.864", "H -2.225 -0.681 1.353", "H 2.574 2.874 -0.768", "H -2.498 2.014 -0.575", "H 2.506 0.585 4.023", "H 1.384 1.440 2.326", "H 1.095 1.014 4.487", "H 1.033 -1.905 1.827", "H 0.858 -0.857 2.986", "H -0.628 -0.837 1.682", "H -0.704 -2.252 -1.820", "H 2.748 -3.001 0.627", "H 2.547 -1.467 0.408"], "saddle 4": ["N 0.546 -1.760 -1.337", "Si -0.431 -0.368 -0.409", "N -1.402 0.906 0.665", "F -1.855 -1.231 -0.664", "N -0.604 0.636 -1.948", "Si -1.482 0.080 -3.366", "O 3.495 0.282 -0.760", "P 2.215 1.224 -0.619", "O 2.518 2.441 0.184", "O 1.790 1.447 -2.096", "O 1.090 0.378 0.036", "O -2.159 -2.838 2.036", "O 0.835 -0.145 3.146", "O -0.202 -1.364 1.121", "O 0.652 2.416 2.216", "H 1.111 -1.427 -2.125", "H -0.064 -2.497 -1.704", "H -0.774 1.541 1.186", "H -2.045 1.493 0.125", "H -0.944 1.578 -1.723", "H -2.949 0.051 -3.152", "H -1.188 1.005 -4.487", "H -1.007 -1.279 -3.711", "H -0.975 -1.916 1.462", "H 4.038 0.218 0.045", "H -1.981 0.432 1.366", "H -3.020 -2.390 2.005", "H 0.750 1.085 -2.210", "H -2.031 -3.063 2.972", "H 1.764 -0.369 3.306", "H 0.833 0.813 2.892", "H 0.257 -0.915 1.916", "H 1.199 -2.218 -0.694", "H 0.658 3.201 2.783", "H 1.362 2.553 1.542"], "intermediate 4": ["N 1.841 1.187 -0.513", "Si 0.427 0.317 0.456", "N 1.772 -0.306 1.690", "F 0.253 1.717 1.374", "N -0.997 -0.493 1.482", "Si -1.958 0.552 2.611", "O 1.493 -2.263 -2.516", "P 0.262 -1.714 -1.864", "O -0.505 -0.630 -2.603", "O -0.706 -2.947 -1.561", "O 0.621 -1.136 -0.433", "O -2.846 -1.887 -0.308", "O 3.631 -0.742 -1.740", "O -1.248 3.455 -1.048", "O -0.810 0.934 -0.692", "H 1.479 1.722 -1.308", "H 2.357 1.862 0.062", "H 1.453 -1.028 2.346", "H 2.149 0.453 2.268", "H -1.657 -0.915 0.798", "H -1.076 0.978 3.711", "H -2.512 1.674 1.835", "H -3.046 -0.310 3.125", "H -1.045 3.973 -0.253", "H 2.538 0.520 -0.908", "H 2.566 -0.727 1.194", "H -3.467 -2.472 0.154", "H -0.659 -1.316 1.998", "H -3.392 -1.358 -0.911", "H 2.914 -1.358 -2.038", "H 4.169 -1.260 -1.123", "H -0.960 1.931 -0.822", "H -0.682 3.831 -1.742", "H -1.553 -2.655 -1.125", "H -0.806 0.412 -1.594"], "saddle 5": ["N 1.843 1.201 -0.480", "Si 0.406 0.334 0.466", "N 1.752 -0.308 1.703", "F 0.245 1.721 1.412", "N -1.007 -0.501 1.493", "Si -1.975 0.534 2.624", "O 1.451 -2.191 -2.575", "P 0.249 -1.691 -1.847", "O -0.550 -0.569 -2.537", "O -0.718 -2.924 -1.584", "O 0.627 -1.137 -0.423", "O -2.844 -1.938 -0.287", "O 3.625 -0.711 -1.766", "O -1.178 3.505 -1.054", "O -0.797 0.921 -0.681", "H 1.488 1.766 -1.258", "H 2.372 1.848 0.113", "H 1.434 -1.042 2.344", "H 2.119 0.445 2.296", "H -1.664 -0.925 0.807", "H -1.098 0.953 3.732", "H -2.527 1.661 1.855", "H -3.064 -0.332 3.129", "H -0.743 4.048 -0.377", "H 2.527 0.535 -0.896", "H 2.553 -0.714 1.207", "H -3.432 -2.549 0.186", "H -0.663 -1.322 2.007", "H -3.425 -1.428 -0.875", "H 2.904 -1.310 -2.080", "H 4.143 -1.246 -1.145", "H -0.921 1.906 -0.810", "H -0.804 3.814 -1.895", "H -1.561 -2.651 -1.122", "H -0.770 0.299 -1.679"], "intermediate 5": ["N 0.435 -1.365 -2.058", "Si -0.034 -1.214 -0.169", "N -1.906 -1.247 -0.648", "F -0.054 -2.902 -0.101", "N 1.865 -1.235 0.235", "Si 2.338 -0.655 1.883", "O 1.079 2.468 -1.595", "P -0.014 1.986 -0.712", "O -0.007 2.764 0.662", "O -1.413 2.243 -1.399", "O 0.052 0.500 -0.350", "O -3.236 1.298 0.242", "O -1.442 1.298 2.309", "O -0.446 -1.035 1.497", "O 2.813 0.380 -1.970", "H 0.518 -2.340 -2.363", "H 1.331 -0.900 -2.272", "H -2.367 -2.023 -0.163", "H -2.123 -1.375 -1.642", "H 2.377 -0.664 -0.467", "H 3.817 -0.566 1.851", "H 1.928 -1.657 2.881", "H 1.765 0.680 2.109", "H -1.072 0.389 2.128", "H -1.477 1.410 3.270", "H -2.401 -0.390 -0.355", "H -2.192 1.943 -0.834", "H -0.530 2.293 1.385", "H -4.125 1.672 0.335", "H 2.220 -2.191 0.105", "H -2.796 1.380 1.121", "H -0.655 -1.857 1.962", "H -0.248 -0.921 -2.682", "H 3.692 0.607 -2.304", "H 2.310 1.226 -1.892"], "saddle 6": ["N -1.247 2.028 -0.349", "Si 0.207 0.850 -0.768", "N 1.857 -0.058 -0.854", "F 1.005 2.194 -1.266", "N 2.005 2.206 1.493", "Si 1.297 1.969 3.054", "O -0.971 -2.336 0.884", "P -1.277 -0.856 1.251", "O -2.617 -0.384 0.823", "O -1.187 -0.739 2.825", "O -0.104 0.012 0.681", "O 0.297 -2.372 -3.058", "O 1.037 -2.884 -0.550", "O -0.481 0.094 -2.047", "O -3.109 -0.322 -1.898", "H -1.012 2.686 0.403", "H -2.081 1.514 -0.033", "H 2.492 0.300 -0.133", "H 2.330 0.069 -1.755", "H 1.843 3.104 1.036", "H -0.145 2.293 2.952", "H 1.489 0.551 3.442", "H 1.872 2.812 4.143", "H -1.474 -0.026 -2.077", "H 1.466 -3.738 -0.384", "H 1.755 -1.074 -0.693", "H -0.001 -1.470 -2.798", "H -0.379 -1.098 3.232", "H -0.137 -2.568 0.314", "H 2.992 1.966 1.389", "H 0.767 -2.869 -1.511", "H -0.498 -2.817 -3.390", "H -1.521 2.600 -1.156", "H -3.110 -0.461 -0.923", "H -3.360 -1.177 -2.280"], "the products' complex": ["N -1.815 0.783 -2.127", "Si 0.051 1.051 -1.884", "N 1.929 1.478 -1.764", "F -0.087 2.366 -2.840", "N 1.288 -1.993 1.606", "Si 3.023 -1.909 1.057", "O -1.834 -0.262 0.729", "P -0.848 0.936 1.104", "O 0.192 0.473 2.092", "O -1.692 2.113 1.474", "O -0.067 1.255 -0.257", "O -3.049 3.003 -0.733", "O -0.554 -0.609 4.514", "O 0.330 -0.459 -2.496", "O -0.591 -2.315 -0.500", "H -2.362 1.576 -1.731", "H -2.166 -0.068 -1.675", "H 2.066 2.417 -1.372", "H 2.410 1.474 -2.671", "H 1.147 -2.606 2.420", "H 3.000 -1.076 -0.159", "H 3.446 -3.295 0.786", "H 3.774 -1.287 2.162", "H -1.004 0.078 5.027", "H -1.406 -1.086 0.367", "H 2.445 0.837 -1.151", "H -4.003 2.933 -0.580", "H 0.904 -1.037 1.860", "H -2.629 2.741 0.125", "H 0.652 -2.330 0.848", "H -0.324 -0.173 3.660", "H 1.236 -0.754 -2.672", "H -2.061 0.710 -3.120", "H -1.110 -3.087 -0.774", "H -0.289 -1.878 -1.324"], "saddle 7": ["N 0.258 0.805 2.189", "Si 1.104 0.150 0.597", "N 2.114 -0.367 -0.939", "F 2.527 0.407 1.344", "N 0.362 -1.476 0.781", "Si 0.917 -2.630 2.067", "O -0.770 0.551 -2.410", "P -0.532 1.860 -1.489", "O -1.878 2.267 -0.987", "O 0.331 2.842 -2.213", "O 0.299 1.291 -0.247", "O 2.979 2.159 -1.958", "O -2.160 -1.353 0.867", "O -2.519 -1.543 -1.769", "O -2.525 1.228 1.404", "H 0.608 1.749 2.390", "H 0.429 0.263 3.043", "H 1.546 -0.769 -1.695", "H 2.574 0.477 -1.349", "H 0.433 -1.987 -0.110", "H 0.053 -3.819 1.945", "H 2.338 -2.948 1.819", "H 0.734 -1.936 3.357", "H -1.951 -0.799 -2.066", "H -0.058 0.364 -3.046", "H 2.852 -1.049 -0.734", "H 3.416 2.177 -2.823", "H -0.863 -1.383 0.870", "H 2.058 2.478 -2.124", "H -2.422 -0.420 1.107", "H -2.397 -1.454 -0.100", "H -3.401 -1.346 -2.117", "H -0.767 0.909 2.078", "H -3.321 1.625 1.788", "H -2.367 1.677 0.531"], "intermediate 6": ["N -1.416 1.861 -0.313", "Si -1.250 0.063 -0.681", "N -2.670 -0.320 0.519", "F -2.182 -0.500 -1.880", "N 0.120 0.424 -1.956", "Si 1.033 -1.039 -2.561", "O 1.814 -1.891 1.214", "P 0.352 -1.414 1.583", "O 0.364 -0.275 2.561", "O -0.450 -2.631 1.921", "O -0.172 -0.815 0.166", "O -2.762 -3.151 0.677", "O 2.065 1.909 -0.470", "O 0.428 2.215 1.687", "O 3.586 -0.063 0.647", "H -0.776 2.111 0.500", "H -1.142 2.482 -1.086", "H -2.491 -0.026 1.487", "H -2.829 -1.355 0.550", "H 0.832 1.054 -1.512", "H 2.206 -1.202 -1.690", "H 1.422 -0.727 -3.951", "H 0.119 -2.194 -2.505", "H 0.358 2.872 2.395", "H 2.487 -1.159 1.021", "H -3.566 0.102 0.246", "H -1.875 -3.079 1.118", "H -0.252 0.950 -2.758", "H -2.590 -3.573 -0.178", "H 2.484 2.705 -0.832", "H 1.569 2.199 0.334", "H 0.444 1.311 2.118", "H -2.362 2.154 -0.034", "H 3.108 0.692 0.222", "H 3.995 0.309 1.443"], "saddle 8": ["N -0.410 -0.268 2.093", "Si -0.881 -1.041 0.501", "N -2.381 0.110 0.280", "F -1.958 -2.216 0.846", "N 0.468 -2.382 0.540", "Si 2.207 -1.921 0.219", "O -0.289 -0.686 -3.181", "P 0.052 0.366 -2.173", "O 1.399 1.015 -2.248", "O -1.116 1.448 -2.203", "O -0.057 -0.283 -0.698", "O -1.278 2.815 0.059", "O 0.842 2.135 1.602", "O 2.803 1.986 -0.196", "O -1.001 -2.903 -1.839", "H -1.226 -0.027 2.673", "H 0.185 -0.854 2.693", "H -2.136 1.119 0.287", "H -3.101 -0.037 0.996", "H 0.150 -2.999 -0.232", "H 2.460 -0.674 0.959", "H 3.017 -3.037 0.749", "H 2.360 -1.783 -1.237", "H 1.625 2.105 0.980", "H -0.799 -2.153 -2.454", "H -2.844 -0.059 -0.622", "H -1.105 2.100 -1.446", "H 0.390 -2.961 1.387", "H -0.493 2.716 0.654", "H 1.118 2.662 2.367", "H -1.603 3.722 0.162", "H 3.111 2.863 -0.471", "H 0.118 0.641 1.941", "H 2.292 1.633 -0.975", "H -1.920 -3.153 -2.014"], "intermediate 7": ["N -0.592 -0.490 2.227", "Si -1.018 -0.940 0.636", "N -2.466 0.340 0.601", "F -2.124 -2.076 0.244", "N 0.333 -2.318 0.524", "Si 2.093 -1.872 0.454", "O -0.727 -0.661 -3.074", "P -0.249 0.352 -2.105", "O 1.230 0.764 -2.378", "O -1.156 1.632 -2.128", "O -0.250 -0.151 -0.617", "O -1.084 2.990 0.077", "O 0.886 1.975 1.670", "O 2.540 1.882 -0.498", "O -0.097 -3.229 -2.165", "H -1.257 0.003 2.821", "H 0.010 -1.078 2.801", "H -2.150 1.319 0.667", "H -3.145 0.186 1.355", "H 0.126 -2.813 -0.374", "H 2.320 -0.749 1.380", "H 2.848 -3.071 0.875", "H 2.388 -1.515 -0.942", "H 1.982 1.918 0.320", "H -0.354 -2.372 -2.576", "H -3.001 0.278 -0.273", "H -1.084 2.237 -1.312", "H 0.170 -3.019 1.259", "H -0.328 2.759 0.672", "H 1.185 2.413 2.482", "H -1.153 3.957 0.074", "H 2.753 2.804 -0.706", "H 0.482 1.120 1.952", "H 1.740 1.243 -1.620", "H -0.851 -3.818 -2.321"], "saddle 9": ["N -1.351 1.826 -0.264", "Si -1.261 0.109 -0.682", "N -2.691 -0.305 0.518", "F -2.168 -0.529 -1.874", "N 0.125 0.430 -1.978", "Si 1.024 -1.039 -2.571", "O 1.796 -1.887 1.210", "P 0.345 -1.373 1.559", "O 0.400 -0.183 2.492", "O -0.470 -2.546 1.997", "O -0.194 -0.837 0.140", "O -2.741 -3.170 0.700", "O 2.123 1.946 -0.518", "O 0.242 2.166 1.668", "O 3.578 -0.083 0.615", "H -0.526 2.059 0.802", "H -1.022 2.483 -0.977", "H -2.521 -0.006 1.486", "H -2.845 -1.336 0.550", "H 0.834 1.063 -1.547", "H 2.187 -1.221 -1.690", "H 1.442 -0.735 -3.956", "H 0.103 -2.189 -2.538", "H -0.107 2.764 2.350", "H 2.479 -1.168 0.995", "H -3.584 0.116 0.238", "H -1.869 -3.054 1.158", "H -0.254 0.950 -2.780", "H -2.528 -3.585 -0.150", "H 2.606 2.675 -0.936", "H 1.663 2.338 0.247", "H 0.338 1.201 2.077", "H -2.267 2.160 0.049", "H 3.112 0.684 0.198", "H 4.001 0.277 1.410"]}, "run_times": ["search by a learned potential (OrbMol-v2) plus a model of solvation (35 atoms): 1,163 s on 32 vCPUs (AMD EPYC).", "convergence of saddles, with the descents to their ends, by B3LYP-D4 in C-PCM water, in PySCF, 13 runs (35 atoms): 434 to 1,383 s each on 16 vCPUs (AMD EPYC, Intel Xeon).", "relaxation of the lowest candidates by B3LYP-D4 in C-PCM water, in PySCF, 11 runs (35 atoms): 82 to 1,266 s each on 16 vCPUs (AMD EPYC, Intel Xeon).", "vibrations by B3LYP-D4 in C-PCM water, in PySCF, 18 runs (35 atoms): 1,012 to 1,858 s each on 32 vCPUs (AMD EPYC, Intel Xeon).", "def2-TZVPD single points in PySCF, in four functionals in SMD water, and in ωB97M-V also in C-PCM and a vacuum, 21 runs (35 atoms): 1,039 to 1,826 s each on 8 vCPUs (AMD EPYC, Intel Xeon).", "search by a learned potential (OrbMol-v2) plus a model of solvation, 6 runs (14 to 21 atoms): 65 to 1,065 s each on 16 vCPUs (AMD EPYC, Intel Xeon).", "relaxation of the lowest candidates by B3LYP-D4 in C-PCM water, in PySCF, 3 runs (7 to 14 atoms): 19 to 169 s each on 4 vCPUs (AMD EPYC).", "vibrations by B3LYP-D4 in C-PCM water, in PySCF, 5 runs (14 to 21 atoms): 147 to 357 s each on 16 vCPUs (AMD EPYC, Intel Xeon).", "relaxation of the lowest candidates by B3LYP-D4 in C-PCM water, in PySCF, 4 runs (15 to 21 atoms): 169 to 338 s each on 8 vCPUs (AMD EPYC).", "def2-TZVPD single points in PySCF, in four functionals in SMD water, and in ωB97M-V also in C-PCM and a vacuum, 7 runs (7 to 21 atoms): 45 to 501 s each on 4 vCPUs (AMD EPYC, Intel Xeon).", "search by a learned potential (OrbMol-v2) plus a model of solvation, 2 runs (7 to 8 atoms): 22 to 161 s each on 4 vCPUs (AMD EPYC).", "vibrations by B3LYP-D4 in C-PCM water, in PySCF, 2 runs (7 to 8 atoms): 32 to 79 s each on 4 vCPUs (AMD EPYC)."]}